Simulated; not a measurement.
{"formula": "Cs2CaCdI6", "space_group": "P-3m1", "property": "spin–orbit splittings at the band edges", "method": {"name": "r²SCAN with spin–orbit coupling", "program": "dft", "known_error": "In our tests on 11 semiconductors with no atom heavier than tellurium, r²SCAN's split-off energies were typically 5% under the measured ones (in Carrier and Wei, arXiv:cond-mat/0403409), while its gaps are usually too narrow, and its spin splittings have had only one test against measurement (Sakano et al., arXiv:1205.3005)."}, "notes": ["The bands, and so the gap, were made self-consistent with spin–orbit coupling, with no atom moved.", "The crystal has an inversion, which with time reversal keeps every level twofold, so no band's spins are split.", "The remaining notes are on the crystal's structure and ground state.", "The gap of a halide in r²SCAN+rVV10 is typically 25 to 35% too narrow, by our tests.", "With spin–orbit coupling a gap in r²SCAN+rVV10 is usually too narrow, so it needn't be nearer the real one than the gap without."], "values": {"r²SCAN_gap_without_the_coupling_eV": 2.71, "r²SCAN_gap_with_the_coupling_eV": 2.52, "valence_top_at": "A", "conduction_bottom_at": "Γ", "valence_spin_splitting_meV": 0, "valence_spin_splitting_coefficient_α_eV_Å": 0, "conduction_spin_splitting_meV": 0, "conduction_spin_splitting_coefficient_α_eV_Å": 0}, "structure": {"cell": {"a": 8.308, "c": 7.176}, "sites": [["Cs", "2d", "1/3", "2/3", 0.2574], ["Ca", "1a", 0, 0, 0], ["Cd", "1b", 0, 0, 0.5], ["I", "6i", 0.1706, 0.8294, 0.7402]], "relaxed_in": "r²SCAN+rVV10", "starting_structure": "a calculated one from the Alexandria database"}, "ground_state": {"method": "r²SCAN+rVV10", "program": "dft", "energy_above_hull_meV_per_atom": 7, "magnetic_order": "none"}, "notes_on_the_results": {"notes": ["Without the coupling, neither edge is a threefold level that lies clear of the other bands, so no split-off energy is given."]}, "run_times": {"this_property": ["r²SCAN single point, 2 runs (10 atoms): 18 s (36 k-points) and 23 s (150 k-points) on 4 vCPUs (Intel Xeon).", "r²SCAN single point with band energies (10 atoms, 36 k-points, bands at 50 k-points): 12 s on 16 vCPUs (Intel Xeon).", "r²SCAN single point with band energies (10 atoms, 36 k-points, bands at 4 k-points): 15 s on 4 vCPUs (Intel Xeon).", "r²SCAN+SOC single point with band energies (10 atoms, 36 k-points, with a search for the band edges over many further k-points): 17 s on 16 vCPUs (Intel Xeon).", "Together these used 11 vCPU-minutes."]}}